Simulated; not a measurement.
{"formula": "SrCaCu2Sb2", "space_group": "P-3m1", "property": "optical response and colour of a metal", "method": {"name": "r²SCAN", "program": "dft", "known_error": "In our tests on 21 metals, its reflectance near 633 nm missed the measured one by 4 percentage points in the median, but by 19 to 28 in copper, TiN and AuAl₂, and in an earlier test by 38 in VN."}, "notes": ["The spectrum is that of independent particles, without local fields or spin–orbit coupling. The free electrons' damping isn't calculated, but taken as 0.1 eV. The transitions between bands are smeared by 0.1 eV, and their lifetimes, which would smooth peaks and dips, are left out.", "A reflectance is a flat surface's at normal incidence, and the colour is that of its mirror reflection in daylight. They and ε are means over polarisations. The film is free-standing and has that mean ε, and the sunlight is AM1.5G. The sphere is far smaller than the wavelength, and a value for a range is a mean over photon energy.", "r²SCAN puts the filled d bands of Cu too high, so any transitions from them begin too low, in a true metal by some tenths of an eV."], "caution": "Some of these results are doubtful; see the notes after them.", "values": {"unscreened_plasma_energy_of_free_electrons_eV": null, "polarisation_of_plasmon_and_onset": "none, as they are those of the mean ε", "lowest_plasmon_eV": null, "interband_onset_eV": 1.42, "reflectance_percent": {"450 nm": 52, "550 nm": 54, "633 nm": 50, "650 nm": 49}, "permittivity_at_633_nm": {"ε1": 24, "ε2": 17}, "interband_ε2": {"0.5 eV": 0.0, "0.75 eV": 0.0, "1 eV": 0.03, "1.25 eV": 0.25, "1.5 eV": 1.7, "2 eV": 19, "3 eV": 9.6, "5 eV": 6.0}, "colour_CIELAB": {"L*": 78, "a*": -4, "b*": 1, "C*": 4}, "sunlight_absorbed_by_an_opaque_piece_percent": 56, "daylight_through_a_10_nm_film_percent": 16, "width_of_hyperbolic_range_eV": 0.0, "absorption_of_a_small_sphere_in_water_um2_per_um3": {"400 to 700 nm": 13, "700 to 1350 nm": 0.41}, "mean_interband_ε2_from_800_to_2500_nm": 0.32}, "structure": {"cell": {"a": 4.473, "c": 8.546}, "sites": [["Sr", "1a", 0, 0, 0], ["Ca", "1b", 0, 0, 0.5], ["Cu", "2d", "1/3", "2/3", 0.2691], ["Sb", "2d", "1/3", "2/3", 0.7389]], "relaxed_in": "r²SCAN", "starting_structure": "a calculated one from the Open Quantum Materials Database"}, "ground_state": {"method": "r²SCAN", "program": "dft", "energy_above_hull_meV_per_atom": 0, "magnetic_order": "none"}, "notes_on_the_results": {"notes": ["In this method it is a semimetal, whose few free carriers depend on how the Fermi level is smeared. Their plasma energy comes out under 0.1 eV, which is too rough to count as a value, and the plasmon gets none either.", "Up to 8 eV, the mean ε₂ of the transitions between bands has local peaks of 29 at 2.4 eV, 11 at 3.8 eV and 7.7 at 5.8 eV. It first reaches 1 at 1.42 eV.", "Between 0.5 and 5 eV, a small sphere of it in water absorbs with its most prominent peak at 3.20 eV, where its cross-section for each volume is 32 μm² per μm³ and ε is −0.14 + 8.4i for the polarisation that absorbs most. By 5 eV that cross-section has risen further, to 67. The sphere's plasmon needs ε₁ near −3.5 and a small ε₂.", "From 4.59 eV to 5.88 eV, ε₁ is negative for one polarisation and positive for another, and that is the widest of several such stretches. But to count as hyperbolic it has to be larger in size than ε₂ in both, and no such range is 0.05 eV wide. Within that stretch it comes nearest at 5.28 eV, where ε is −1.7 + 6.2i across c and 2.6 + 3.5i along c.", "The remaining notes are on the crystal's structure and ground state.", "The ground state's bands, in r²SCAN, touch or overlap only slightly, and that functional can close a real gap.", "Spin–orbit coupling takes the ground state's density of states at the Fermi level from 0.02 to 0.09 per eV per atom."]}, "run_times": {"this_property": ["r²SCAN single point with independent-particle optics (6 atoms, 450 k-points, 52 empty bands): 3.0 min on 4 vCPUs (AMD EPYC)."]}}